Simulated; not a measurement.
{"formula": "Li4FeGeO6", "space_group": "C2", "property": "refractive index and optical absorption", "method": {"name": "r²SCAN+U by independent particles, moved to HSE06's gap, without excitons, local fields, phonons or spin–orbit coupling", "program": "dft", "known_error": "We have no test on magnets, and in our tests on 54 other crystals with direct gaps over 1.2 eV, it missed the refractive index measured below the gap by 3% on average."}, "notes": ["HSE06 can hold up moments and open a false gap in a compound that is really a metal, as many with one d electron or a mixed valence are.", "The onsets share the error of HSE06's gap. In our tests on 44 magnetic insulators of 3d metals, HSE06 missed the measured gap, mostly an edge of absorption, by 0.7 eV on average, and was usually too wide.", "The remaining notes are on the crystal's structure and ground state.", "In our tests on oxides, the gap in r²SCAN with a U missed measured ones by 0.5 eV on average, and was about as often too wide as too narrow.", "r²SCAN+U can choose the wrong magnetic order, or give one to a crystal that really has none."], "caution": "Some of these results are doubtful; see the notes after them.", "values": {"refractive_index_at_long_wavelengths": 2.18, "electronic_permittivity": 4.74, "refractive_index_at_589_nm": 2.07, "refractive_index_at_589_nm_by_polarisation": {"at 43° from c": 1.74, "along b": 2.02, "at 25° from a": 2.42}, "birefringence_at_long_wavelengths": 0.327, "birefringence_at_589_nm": 0.681, "abbe_number": null, "onset_of_direct_absorption_at_1_per_μm_eV": 1.82, "onset_above_band_gap_eV": 0.2, "onset_of_direct_absorption_at_10_per_μm_eV": 1.92, "direct_absorption_at_589_nm_per_μm": 2.6, "efficiency_of_an_ideal_solar_cell_0.5_μm_thick_by_direct_absorption_percent": 13.4}, "structure": {"cell": {"a": 4.916, "b": 8.719, "c": 5.003, "beta": 108.19}, "sites": [["Li", "2a", 0, 0, 0], ["Li", "2a", 0, 0.3161, 0], ["Li", "2a", 0, 0.6528, 0], ["Li", "2b", 0, 0.1578, 0.5], ["Fe", "2b", 0, 0.8272, 0.5], ["Ge", "2b", 0, 0.4972, 0.5], ["O", "4c", 0.2221, 0.6523, 0.7295], ["O", "4c", 0.2341, 0.4804, 0.2698], ["O", "4c", 0.2435, 0.8391, 0.2824]], "relaxed_in": "r²SCAN+U (U = 2.5 eV on Fe)", "starting_structure": "a calculated one from the Open Quantum Materials Database"}, "ground_state": {"method": "r²SCAN+U", "program": "dft", "energy_above_hull_meV_per_atom": 12, "magnetic_order": "antiferromagnetic", "kind_of_order_is_decided_in_this_method": false}, "notes_on_the_results": {"notes": ["Every transition is moved up by 1.12 eV, which makes the least direct gap 1.82 eV, as in HSE06. The band gap in HSE06 is 1.62 eV, and without phonons nothing is absorbed between the two.", "The transition across r²SCAN+U's least direct gap is weak: its Kane energy 2|p|²/m is 0.01 eV, as a mean over polarisations. No transition at that point up to 3.0 eV higher has a mean Kane energy of 1 eV.", "The polarisations' onsets lie close together: their spread, from where one reaches 1 per μm to where all do, is 0.02 eV.", "Up to 9 eV, the mean ε₂, smoothed by 0.1 eV, has 5 peaks, of which the lowest in energy and the most prominent are 1.5 at 1.9 eV, 5.0 at 3.1 eV, 3.6 at 4.5 eV and 4.5 at 5.6 eV.", "Light of 589 nm lies above the direct gap, so the index there is the real part of a complex one, which we haven't tested and which can change fast with the wavelength. The mean index doesn't rise from 656 nm to 486, where it is 2.57 and 2.50, so it has no Abbe number.", "Sunlight (AM1.5G) offers 25.0 mA/cm² above the band gap of 1.62 eV, of which a film 500 nm thick on a mirror, with no reflection at its front, absorbs 11.2 by direct transitions. With only the radiative loss of a perfect absorber with that gap, a film's efficiency would be 13.4%. That is as uncertain as the absorption near the edge.", "The shift exceeds the gap that it corrects, so the strength of the absorption near the edge is uncertain. Where that absorption is strong, the index is uncertain too, even at long wavelengths. In a magnet one shift for all transitions is crude, and those within an ion's own shell, which colour many such crystals, are missing.", "The remaining notes are on the crystal's structure and ground state.", "The magnetic order is undecided, since the lowest states are too close to rank with confidence.", "The gap depends on the order: in r²SCAN+U and on the same k-points, another state, with a net moment of 4.0 μB per formula unit, has a gap that is 0.17 eV narrower."]}, "run_times": {"this_property": ["HSE06 single point with band energies (24 atoms, 45 k-points, bands at 8 k-points, spin-polarised): 93 s on 16 vCPUs (Intel Xeon).", "r²SCAN+U single point with independent-particle optics (24 atoms, 256 k-points, 142 bands, k·p interpolation between the k-points, spin-polarised): 2.8 min on 16 vCPUs (Intel Xeon).", "r²SCAN+U single point with independent-particle optics (24 atoms, 256 k-points, 1 k-point for the optics, 39 empty bands, spin-polarised): 62 s on 16 vCPUs (Intel Xeon).", "Together these used 86 vCPU-minutes."]}}